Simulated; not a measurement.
{"formula": "SmN", "space_group": "Fm-3m", "property": "relaxed structure and formation energy", "method": {"name": "r²SCAN", "program": "our DFT code", "known_error": "On compounds of trivalent lanthanides with 4f in the core in our tests, it missed measured volumes by 1.5% and five formation enthalpies by 0.1 eV per atom on average. Its competing phases and elements may have used one too. Put on one zero, their energies agreed within 0.13 meV per atom in nine of ten, but about one magnetic run in fifty ended in another state."}, "notes": ["The hull is built from a list of measured and predicted phases of these elements, in the same method. Most of those were relaxed by a learned potential and then loosely by DFT, which in a few left the potential's cell as it was.", "Sm is calculated as trivalent, with its 4f electrons held in the core, so their moment and levels are left out. Its PAW file is pslibrary's, regenerated with an added f projector that was set by agreement with VASP."], "caution": "Some of these results are doubtful; see the notes after them.", "structure": {"cell": {"a": 5.054}, "sites": [["Sm", "4a", 0, 0, 0], ["N", "4b", 0.5, 0.5, 0.5]], "relaxed_in": "r²SCAN", "before_relaxation": {"source": "a measured one from the Crystallography Open Database", "space_group": "Fm-3m", "cell": {"a": 5.028}, "sites": [["Sm", "4a", 0, 0, 0], ["N", "4b", 0.5, 0.5, 0.5]]}}, "values": {"formation_energy_eV_per_atom": -1.738, "energy_above_hull_meV_per_atom": 0, "band_gap_eV": 0.19, "gap_is_direct": false, "least_direct_gap_eV": 0.37, "density_g_per_cm3": 8.46, "volume_Å3_per_atom": 16.14, "magnetic_order_without_4f_moments": "none", "dimensions_of_bonding": 3, "is_polar": false, "nearest_neighbours_Å": {"Sm–N": 2.53}, "neighbours": {"Sm": "6 N at 2.53 Å and 12 Sm at 3.57 Å [SmN₆ octahedron]", "N": "6 Sm at 2.53 Å"}, "lowest_mixture_of_other_formulas": [{"formula": "Sm6N5", "space_group": "C2/m", "share_of_atoms": 0.917, "formation_energy_eV_per_atom": -1.579, "structure_is_from": "Alexandria"}, {"formula": "N2", "space_group": "Pa-3", "share_of_atoms": 0.083, "formation_energy_eV_per_atom": -0.016, "structure_is_from": "the Materials Project"}], "energy_above_that_mixture_meV_per_atom": -289}, "measured": ["Measured at an unlisted temperature: a = 5.028 Å (Monatshefte für Chemie 110, 1109, 1979; COD 1537955). The relaxed volume is 1.6% larger.", "The measured least direct gap is about 1 eV, at room temperature, by optical transmission and reflection, on a film (Holmes-Hewett et al., Scientific Reports, 2023). The calculation holds the 4f electrons of Sm in the core, and so leaves out their levels, which may set a measured gap.", "Another published value of the least direct gap is 1.3 ± 0.1 eV, at an unstated temperature, by optical transmission and reflection, on a polycrystalline film (Azeem, thesis, 2013). The calculation holds the 4f electrons of Sm in the core, and so leaves out their levels, which may set a measured gap.", "The measured optical gap is 1.3 ± 0.1 eV, at an unstated temperature, by optical reflection and transmission, on a polycrystalline film, taken here to be of the form with space group Fm-3m (Azeem, thesis, 2013). The calculation holds the 4f electrons of Sm in the core, and so leaves out their levels, which may set a measured gap.", "The measured magnetic order is ferromagnetic, with spin and orbital moments that nearly cancel, by SQUID magnetometry, on a film, at low temperature (Anton et al., arXiv:1505.03621, 2015). The calculation holds the 4f electrons of Sm in the core, and so leaves out their moments.", "The measured net moment is about 0.035 μB per formula unit, with spin and orbital parts nearly cancelling (quoted by Holmes-Hewett et al., Scientific Reports, 2023). The calculation holds the 4f electrons of Sm in the core, and so leaves out their moments.", "The measured Curie temperature is 27 K, by SQUID magnetometry, on a film (Anton et al., arXiv:1505.03621, 2015). The calculation holds the 4f electrons of Sm in the core, and so leaves out their moments.", "A real order can be non-collinear, or repeat over a longer distance than any of the few arrangements that are calculated.", "A measured moment includes the orbital part, which a calculation without spin–orbit coupling leaves out.", "Measured: density 8.5 g/cm³ (cubic, theoretical density).", "Measured: density 8.5 g/cm³.", "Measured: density 8.495 g/cm³ (NaCl type).", "Measured: formation enthalpy -1.71 eV/atom (rock salt).", "Measured: formation enthalpy -330 kJ/mol (rock salt).", "Measured: formation enthalpy -330 kJ/mol, or -1.71 eV/atom (rock salt).", "Measured on SmN (rock salt, Fm-3m): smallest direct gap 1.0 eV (film, 300 K, optical reflection and transmission).", "Measured: volume 16.08 Å³/atom (diffraction).", "Measured: volume 15.89 Å³/atom (diffraction)."], "notes_on_the_results": {"notes": ["A learned potential took the relaxation's first steps, and DFT finished it. Its relaxation looked for no distortion of lower symmetry, except any that an order of spins or orbitals brings. A separate calculation of its harmonic phonons, in the same method, gave an imaginary mode. That may mean that the crystal would distort at 0 K. These values are for the structure as given.", "With a gap as narrow as this crystal's, r²SCAN can put the wrong valley lowest, as it does in Ge.", "Through its 6 N, Sm shares edges with 12 Sm, and corners with 6 Sm (Sm–N–Sm 180°).", "The formation energy is relative to rhombohedral Sm (with weak antiferromagnetic 5d moments in r²SCAN; another order or stacking of that metal may lie slightly lower) and N₂ molecules.", "Learned potentials relaxed some other structures of this formula and put them higher, and DFT didn't calculate them. The nearest is in space group P6_3/mmc, and is estimated to lie about 95 meV per atom higher.", "The relaxed crystal is itself among the listed phases, one from the Materials Project, and the Materials Project or the COD lists a sample in its space group.", "Formation energies here have false steps from one lanthanide to the next. The energy above the hull mostly cancels these steps. These calculations overstate the lanthanides' contraction. In our r²SCAN tests against measured cells, insulators' volumes were typically 2% too large with Pr or Nd and 1 to 2% too small with Dy to Tm, against 0.5% too large with Y, La or Lu. Sm's empty 4f level may really lie below the conduction band, and narrow the gap.", "No moments survive from a start with parallel spins.", "The band gap is indirect, from Γ to X. The least direct gap lies at X.", "In r²SCAN, a gap as narrow as this crystal's is often half the real one, or less."]}, "run_times": {"relaxation_and_ground_state": ["Our DFT code, r²SCAN single point, 5 runs (2 atoms): from 3 s (7×7×7 k-mesh, spin-polarised, light settings) to 6 s (14×14×14 k-mesh) on 4 vCPUs (AMD EPYC), summing to 22 s.", "Our DFT code, r²SCAN relaxation (2 atoms, 8×8×8 k-mesh, 5 steps): 3 s on 4 vCPUs (AMD EPYC).", "Our DFT code, r²SCAN single point with band energies, 3 runs (2 atoms, 9×9×9 k-mesh): from 3 s (bands at 133 k-points) to 4 s (bands at 3 k-points) on 4 vCPUs (AMD EPYC), summing to 10 s.", "Together these used 2.3 vCPU-minutes."]}}